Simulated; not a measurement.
{"formula": "Sc2Co2Si2C", "space_group": "C2/m", "property": "electric field gradients and quadrupole couplings", "method": {"name": "r²SCAN", "program": "dft", "known_error": "In our tests on 74 crystals, 83 quadrupole couplings of various elements lay typically 10% from the measured ones, and within 25% four times in five, though small ones can be far off."}, "notes": ["The gradients are for atoms at rest. Vzz is the tensor's principal value of largest size. A coupling is the size of eQVzz/h, for the isotope's tabulated quadrupole moment Q (Stone, IAEA, INDC(NDS)-0833, 2021).", "The remaining notes are on the crystal's structure and ground state.", "r²SCAN puts the magnetic metals Cr, Fe and Co too low in energy beside many of their compounds, so one that has been made can seem unstable, most of all where that element is among its competing phases."], "caution": "Some of these results are doubtful; see the notes after them.", "values": {"sites": {"Sc": {"Vzz_1e21_V_per_m2": -0.83, "asymmetry": 0.75, "Vzz_axis": "along b", "isotope": "45Sc", "quadrupole_coupling_size_MHz": 4.4, "highest_NQR_line_MHz": 0.885}, "Co": {"Vzz_1e21_V_per_m2": 2.57, "asymmetry": 0.15, "isotope": "59Co", "quadrupole_coupling_size_MHz": 26.1, "highest_NQR_line_MHz": 5.59}, "Si": {"Vzz_1e21_V_per_m2": 2.76, "asymmetry": 0.25}, "C": {"Vzz_1e21_V_per_m2": -3.08, "asymmetry": 0.47}}}, "structure": {"cell": {"a": 10.116, "b": 3.683, "c": 6.44, "beta": 128.25}, "sites": [["Sc", "4i", 0.4364, 0, 0.7078], ["Co", "4i", 0.202, 0, 0.0923], ["Si", "4i", 0.1498, 0, 0.6901], ["C", "2a", 0, 0, 0]], "relaxed_in": "r²SCAN", "starting_structure": "a calculated one from the Alexandria database"}, "ground_state": {"method": "r²SCAN", "program": "dft", "energy_above_hull_meV_per_atom": 30, "magnetic_order": "none"}, "notes_on_the_results": {"notes": ["At Co, Si and C, a coarser mesh of k-points may change the gradient by up to a quarter, or by 0.04 × 10²¹ V/m² where it is small."]}, "run_times": {"this_property": ["r²SCAN single point with electric field gradients, 2 runs (7 atoms): 17 s (2,160 k-points) and 26 s (4,356 k-points) on 16 vCPUs (AMD EPYC)."]}}